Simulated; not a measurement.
{"formula": "SrFeF4", "space_group": "I4/mcm", "property": "effective masses", "method": {"name": "r²SCAN+U without spin–orbit coupling or phonons, as the bare bands' conductivity masses, averaged over each edge's carriers at 300 K", "program": "The DFT code and BoltzTraP2 26.3.1"}, "notes": ["A carrier's mass is the harmonic mean over directions.", "The distance to the next band is the least at one k-point, among the states within 0.1 eV of the edge.", "The moments are held in their order, which a real crystal may have lost at 300 K. Another order, even of nearly the same energy, can halve or double a heavy mass.", "Values are capped at 50 mₑ. A heavier mass is only rough, and the interpolation's noise can make it far too light.", "These masses can depend strongly on the U, and with the same U two codes differed by a quarter in one of our tests. Real carriers in such a crystal may hop as small polarons, which are left out.", "The remaining notes are on the crystal's structure and ground state.", "In our tests on five chlorides and bromides, the gap in r²SCAN with a U was up to 1.5 eV too narrow. We have tested no fluoride, whose gap may be several eV too narrow.", "r²SCAN+U can choose the wrong magnetic order, or give one to a crystal that really has none."], "caution": "Some of these results are doubtful; see the notes after them.", "values": {"electron_mass_mₑ": "over 50", "electron_masses_by_direction_mₑ": {"in the ab plane": 46, "along c": "over 50"}, "electron_density_of_states_mass_mₑ": 15, "effective_density_of_conduction_states_at_300_K_per_cm3": 1.5e+21, "distance_to_the_next_conduction_band_of_its_spin_eV": 0.0, "hole_mass_mₑ": "over 50", "hole_masses_by_direction_mₑ": {"in the ab plane": "over 50", "along c": "over 50"}, "hole_density_of_states_mass_mₑ": 38, "effective_density_of_valence_states_at_300_K_per_cm3": 5.8e+21, "distance_to_the_next_valence_band_of_its_spin_eV": 0.0}, "structure": {"cell": {"a": 5.697, "c": 10.898}, "sites": [["Sr", "4a", 0, 0, 0.25], ["Fe", "4d", 0, 0.5, 0], ["F", "16l", 0.1767, 0.6767, 0.1261]], "relaxed_in": "r²SCAN+U (U = 2.5 eV on Fe)", "starting_structure": "a calculated one from the Alexandria database"}, "ground_state": {"method": "r²SCAN+U", "program": "dft", "energy_above_hull_meV_per_atom": 58, "magnetic_order": "antiferromagnetic", "kind_of_order_is_decided_in_this_method": false}, "notes_on_the_results": {"notes": ["Electrons: 46.2 mₑ in the ab plane and 240 along c, with a harmonic mean of 63. Their density-of-states mass, with all bands and valleys, is 15.3 mₑ. At the edge's own wavevector, the next band of its spin lies 0.04 eV higher. Among the states within 0.1 eV of the edge, that vertical distance falls to zero.", "Holes: 85 mₑ in the ab plane and 300 along c, with a harmonic mean of 110. Their density-of-states mass, with all bands and valleys, is 37.7 mₑ. At the edge's own wavevector, the next band of its spin lies 0.01 eV lower. Among the states within 0.1 eV of the edge, that vertical distance falls to zero.", "The magnetic cell is twice as large as the crystal's primitive cell. That folds the bands, so the next band can be the same one, brought from another wavevector.", "A check of the slopes at some points suggests that the interpolation makes the holes about 8% too light.", "The remaining notes are on the crystal's structure and ground state.", "Another structure of this formula, one built by analogy with a form of BaFeF₄, in space group Cmc2_1, lies 24 meV per atom below the crystal.", "The magnetic order is undecided, since the lowest states are too close to rank with confidence."], "on_the_method": {"known_error": "We have no test on magnets or on bands as narrow as its electrons' and holes', whose masses depend strongly on the functional and the U, and whose real carriers often hop as small polarons."}}, "run_times": {"this_property": ["r²SCAN+U single point with band energies, 4 runs (24 atoms, 128 k-points, spin-polarised): from 21 s (bands at 52 k-points) to 1.8 min (bands at 320 k-points) on 16 vCPUs (AMD EPYC), summing to 4.0 min.", "BoltzTraP2, band interpolation and Boltzmann transport (24 atoms, 10 bands, 36 irreducible k-points): 5 s on 4 vCPUs (AMD EPYC).", "Together these used 64 vCPU-minutes."]}}